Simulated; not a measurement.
{"formula": "CaPd2GaSi", "space_group": "P4/nmm", "property": "Bader charges", "method": {"name": "r²SCAN, with Bader's analysis of the density", "program": "our DFT code", "known_error": "In our tests on over 100 crystals, our DFT code's and VASP's mean charges of an element differed by 0.01 e in the median, and by about 0.3 e at most, in perchlorates, where our DFT code's match a calculation with all the electrons."}, "notes": ["Sites are numbered by element in the order of the structure's list, and are given only where an element's atoms differ by 0.05 e or more.", "A Bader charge is not an oxidation state: in a salt it's usually smaller, and in an alloy it also counts how the atoms share the space.", "Our own script averages the atoms' charges, and gives any maximum of the density on a bond between two like atoms of a non-metal or metalloid to those atoms.", "Electrons between the atoms, as in an electride, count as an atom's unless the density has a maximum there."], "structure": {"origin_choice": 2, "cell": {"a": 4.199, "c": 10.242}, "sites": [["Ca", "2c", 0.25, 0.25, 0.2462], ["Pd", "2a", 0.75, 0.25, 0], ["Pd", "2c", 0.25, 0.25, 0.6445], ["Ga", "2b", 0.75, 0.25, 0.5], ["Si", "2c", 0.25, 0.25, 0.877]], "relaxed_in": "r²SCAN", "starting_structure": "a calculated one from the Open Quantum Materials Database"}, "values": {"mean_charges_e": {"Ca": 1.44, "Pd": -0.99, "Ga": 0.2, "Si": 0.35}, "charges_of_unlike_sites_e": {"Pd1": -0.84, "Pd2": -1.15}, "mean_basin_volumes_Å3": {"Ca": 13.5, "Pd": 22.1, "Ga": 16.9, "Si": 15.7}}, "ground_state": {"method": "r²SCAN", "program": "our DFT code", "energy_above_hull_meV_per_atom": 4, "magnetic_order": "none"}, "run_times": {"this_property": ["Our DFT code, r²SCAN single point with Bader charges (10 atoms, 486 k-points): 28 s on 4 vCPUs (AMD EPYC)."]}}